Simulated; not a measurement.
{"material": "amorphous Sr₀.₆Ti₀.₄O₁.₄ on 4H-SiC", "family": "amorphous insulators on GaN and silicon carbide", "design": {"channel": "4H-SiC", "host": "Sr", "guest": "Ti", "share": 0.4, "nitrogen": 0}, "what": "one cell of amorphous Sr₀.₆Ti₀.₄O₁.₄", "formula": "Sr26Ti17O60", "method": "Quenched from the melt with the learned potential PET-MAD, which also gave the vibrations, and relaxed with its cell in r²SCAN (our DFT code). The gap with vibrations is from one snapshot, so its difference from the gap at rest is noisy. A gap is at Γ. It passes over one filled level for every 20 anions, and up to as many empty ones that are spread over fewer than ten atoms. The optical permittivity is from r²SCAN in VASP.", "check_against_measurements": {"summary": "Barriers for holes were compared with 18 photoemission values from three groups, mostly of simple oxides on GaN. A change of insulator within one group's values was 0.63 eV off, against 1.03 eV for predicting no change, but among the metal oxides alone it was hardly better than predicting no change. Barriers for electrons failed the same check (1.6 eV off, no better than no change), and oxynitrides, the interface's own dipole and the other properties are unchecked.", "properties": {"barrier for holes": {"bar": "missed, with an error in a change of 0.63 eV, where 0.5 was allowed and predicting no change gives 1.03", "least_change_taken_as_resolved": "0.65 eV"}}, "failed": {"barrier for electrons": "an error in a change of 1.63 eV, against a bar of 0.50 and 1.60 for predicting no change"}}, "known_limit": "Against 12 measured cases on GaN and SiC, ten of this method's conduction edges were within about 0.8 eV, as often high as low. MgO's was about 3 eV too low, and that of an oxide of Al and Ti 1.5 eV too high. So a change in the barrier for electrons between insulators was no better than predicting none.", "caveats": ["By our own rule, a cell is partly crystallised if its cations' strongest Bragg peak is over half a perfect crystal's. Glassy ones have 0.15 to 0.4 of it, and some lie between.", "The hybrid's gaps of these glasses can miss those of real films by about 2 eV either way. Silica's is 9.9 eV against a measured 8.9 (Afanas'ev and Stesmans, 2000), and MgO's barriers on GaN are 2.3 eV for holes and 0.1 for electrons, against a measured 1.2 and 2.8 (Supardan and colleagues, 2019)."], "quench_ps": 13.8, "partly_crystallised": false, "density_g_cm3": 4.043, "optical_permittivity_zz": 3.383, "gap_ev": {"r2scan": 3.725, "hse06": 4.855, "dielectric_dependent_pbe0": 5.972, "dielectric_dependent_pbe0_with_vibrations": 5.952}, "cations": {"Sr": {"anions_around": 6.385, "median_bond_angstrom": 2.569}, "Ti": {"anions_around": 4.529, "median_bond_angstrom": 1.85}}, "largest_force_left_ev_angstrom": 0.036, "structure_from_learned_potential": {"lattice_angstrom": [[11.956, 0.0, 0.0], [0.0, 11.956, 0.0], [0.0, 0.0, 11.956]], "sites_fractional": [["O", 0.7194, 0.264, 0.7126], ["Sr", 0.6451, 0.801, 0.5883], ["Sr", 0.7253, 0.0151, 0.344], ["O", 0.8784, 0.705, 0.1778], ["Sr", 0.8989, 0.87, 0.0424], ["O", 0.5132, 0.7999, 0.9427], ["O", 0.4435, 0.3603, 0.5139], ["Sr", 0.1199, 0.128, 0.4989], ["O", 0.0438, 0.7093, 0.7511], ["O", 0.0628, 0.5018, 0.5438], ["Sr", 0.4657, 0.2385, 0.3242], ["O", 0.7181, 0.4779, 0.0183], ["O", 0.3984, 0.3263, 0.8306], ["O", 0.5511, 0.3058, 0.1311], ["Ti", 0.9481, 0.6378, 0.8417], ["Sr", 0.124, 0.2766, 0.2143], ["O", 0.8403, 0.7481, 0.8754], ["O", 0.9437, 0.9653, 0.6451], ["Sr", 0.1621, 0.0019, 0.0188], ["O", 0.2277, 0.2927, 0.6203], ["O", 0.7656, 0.1806, 0.2107], ["Sr", 0.0923, 0.6859, 0.1605], ["O", 0.1517, 0.4879, 0.118], ["Ti", 0.0689, 0.2822, 0.9519], ["O", 0.3158, 0.3216, 0.2302], ["O", 0.122, 0.4104, 0.8847], ["O", 0.0092, 0.2063, 0.8377], ["O", 0.48, 0.0591, 0.9054], ["O", 0.3509, 0.9377, 0.1754], ["O", 0.8867, 0.5137, 0.776], ["Sr", 0.2372, 0.7402, 0.7816], ["Ti", 0.2272, 0.9167, 0.2617], ["Ti", 0.3994, 0.4748, 0.8403], ["O", 0.9588, 0.31, 0.0522], ["O", 0.7295, 0.9283, 0.748], ["O", 0.9709, 0.9624, 0.8564], ["O", 0.1758, 0.0688, 0.2238], ["Ti", 0.8727, 0.7699, 0.3146], ["O", 0.8354, 0.3751, 0.5425], ["Sr", 0.601, 0.43, 0.6313], ["Ti", 0.0257, 0.0253, 0.2641], ["O", 0.3388, 0.4883, 0.9865], ["O", 0.5482, 0.9227, 0.4504], ["O", 0.1913, 0.2048, 0.0008], ["O", 0.1142, 0.9469, 0.3872], ["Ti", 0.4777, 0.9201, 0.3108], ["Sr", 0.0431, 0.8169, 0.5476], ["O", 0.5355, 0.0559, 0.2665], ["Ti", 0.3628, 0.2434, 0.5701], ["Sr", 0.5853, 0.0922, 0.0769], ["Sr", 0.2847, 0.508, 0.5568], ["O", 0.3011, 0.5488, 0.7522], ["Sr", 0.6166, 0.0964, 0.7585], ["Ti", 0.8617, 0.8677, 0.7498], ["O", 0.2384, 0.7378, 0.5479], ["Sr", 0.8941, 0.4982, 0.1273], ["O", 0.2963, 0.9154, 0.8782], ["O", 0.7164, 0.4564, 0.2552], ["Sr", 0.0468, 0.3708, 0.6933], ["Ti", 0.4478, 0.9126, 0.8641], ["O", 0.0103, 0.5967, 0.9754], ["O", 0.2184, 0.6782, 0.9867], ["O", 0.9053, 0.9182, 0.297], ["O", 0.7585, 0.9896, 0.1011], ["Sr", 0.6494, 0.65, 0.917], ["Sr", 0.8349, 0.3069, 0.3449], ["O", 0.7478, 0.1708, 0.9673], ["O", 0.9961, 0.437, 0.3071], ["Sr", 0.2995, 0.1482, 0.8091], ["O", 0.2548, 0.7443, 0.2533], ["Sr", 0.3731, 0.2954, 0.0398], ["Sr", 0.6049, 0.6305, 0.3443], ["Ti", 0.8155, 0.2367, 0.5958], ["Sr", 0.3809, 0.9679, 0.5637], ["Sr", 0.8489, 0.5781, 0.576], ["Sr", 0.3321, 0.5125, 0.2266], ["O", 0.9606, 0.1871, 0.6304], ["O", 0.3357, 0.8806, 0.3876], ["O", 0.4074, 0.627, 0.4109], ["Ti", 0.2956, 0.7223, 0.4057], ["Sr", 0.4002, 0.7503, 0.097], ["O", 0.9953, 0.1546, 0.336], ["O", 0.654, 0.598, 0.5479], ["Ti", 0.0539, 0.5399, 0.4017], ["O", 0.4353, 0.145, 0.6615], ["O", 0.749, 0.1656, 0.4828], ["O", 0.5349, 0.8036, 0.2425], ["O", 0.1964, 0.5737, 0.3712], ["Sr", 0.7987, 0.3415, 0.8866], ["Ti", 0.6236, 0.4414, 0.136], ["O", 0.3271, 0.1487, 0.4588], ["O", 0.4828, 0.8915, 0.7187], ["O", 0.5234, 0.5552, 0.1547], ["Ti", 0.1802, 0.5308, 0.9796], ["O", 0.1011, 0.8801, 0.1647], ["O", 0.1529, 0.0484, 0.6973], ["Ti", 0.8291, 0.1241, 0.089], ["Ti", 0.0109, 0.064, 0.7417], ["O", 0.8472, 0.7683, 0.6367], ["O", 0.5409, 0.5213, 0.8092], ["O", 0.9731, 0.6774, 0.4002], ["O", 0.9764, 0.0636, 0.1115], ["O", 0.7457, 0.7742, 0.3849]]}, "structure_after_r2scan": {"lattice_angstrom": [[11.848, 0.535, 0.154], [0.535, 11.845, -0.039], [0.154, -0.039, 11.886]], "sites_fractional": [["O", 0.7115, 0.2671, 0.7145], ["Sr", 0.6358, 0.823, 0.5946], ["Sr", 0.7123, 0.0192, 0.3488], ["O", 0.8961, 0.7191, 0.1835], ["Sr", 0.9154, 0.8839, 0.0458], ["O", 0.5324, 0.8113, 0.9442], ["O", 0.4506, 0.3351, 0.51], ["Sr", 0.1163, 0.1279, 0.4916], ["O", 0.0637, 0.6959, 0.7434], ["O", 0.0664, 0.4902, 0.5374], ["Sr", 0.5166, 0.2565, 0.3154], ["O", 0.7235, 0.517, 0.0213], ["O", 0.4481, 0.2925, 0.8313], ["O", 0.5479, 0.3666, 0.1383], ["Ti", 0.9583, 0.647, 0.8362], ["Sr", 0.1492, 0.2828, 0.2244], ["O", 0.8516, 0.7658, 0.8854], ["O", 0.9077, 0.9802, 0.6498], ["Sr", 0.1927, 0.0126, 0.0292], ["O", 0.2303, 0.2817, 0.6158], ["O", 0.7356, 0.2, 0.2276], ["Sr", 0.1039, 0.6845, 0.1465], ["O", 0.1544, 0.4741, 0.1137], ["Ti", 0.071, 0.2799, 0.9508], ["O", 0.3395, 0.3067, 0.2332], ["O", 0.1354, 0.3935, 0.8704], ["O", 0.0619, 0.1777, 0.8371], ["O", 0.4394, 0.0497, 0.9098], ["O", 0.3407, 0.9423, 0.1755], ["O", 0.8816, 0.5328, 0.7766], ["Sr", 0.2623, 0.7166, 0.7724], ["Ti", 0.2165, 0.9078, 0.2674], ["Ti", 0.4338, 0.4433, 0.8473], ["O", 0.9385, 0.3269, 0.019], ["O", 0.6945, 0.9376, 0.7699], ["O", 0.9542, 0.9677, 0.8536], ["O", 0.1618, 0.0726, 0.2291], ["Ti", 0.8831, 0.784, 0.3217], ["O", 0.8224, 0.3819, 0.5497], ["Sr", 0.5963, 0.4423, 0.6165], ["Ti", 0.0128, 0.0441, 0.2581], ["O", 0.3499, 0.4448, 0.9832], ["O", 0.535, 0.9326, 0.4437], ["O", 0.1959, 0.2187, 0.0232], ["O", 0.115, 0.9442, 0.3898], ["Ti", 0.4647, 0.9394, 0.3059], ["Sr", 0.0433, 0.8246, 0.5646], ["O", 0.5221, 0.0668, 0.2465], ["Ti", 0.3659, 0.2179, 0.5532], ["Sr", 0.5741, 0.9721, 0.0678], ["Sr", 0.2865, 0.4878, 0.5511], ["O", 0.351, 0.518, 0.7408], ["Sr", 0.5906, 0.1285, 0.7837], ["Ti", 0.8397, 0.8868, 0.7618], ["O", 0.2401, 0.7243, 0.546], ["Sr", 0.9017, 0.5136, 0.1192], ["O", 0.3, 0.8676, 0.9088], ["O", 0.7182, 0.4907, 0.2619], ["Sr", 0.0316, 0.3719, 0.6919], ["Ti", 0.4359, 0.8998, 0.8577], ["O", 0.0253, 0.5961, 0.9653], ["O", 0.2399, 0.6476, 0.9821], ["O", 0.9075, 0.9329, 0.3077], ["O", 0.7546, 0.9901, 0.1257], ["Sr", 0.6729, 0.6582, 0.8784], ["Sr", 0.8319, 0.3246, 0.3456], ["O", 0.7052, 0.1736, 0.9792], ["O", 0.995, 0.4487, 0.3045], ["Sr", 0.282, 0.188, 0.8006], ["O", 0.2542, 0.7386, 0.2475], ["Sr", 0.4156, 0.2486, 0.0508], ["Sr", 0.603, 0.6669, 0.3489], ["Ti", 0.8082, 0.2384, 0.5959], ["Sr", 0.3489, 0.9455, 0.5644], ["Sr", 0.8457, 0.5904, 0.5727], ["Sr", 0.3511, 0.4974, 0.2065], ["O", 0.9591, 0.1905, 0.6391], ["O", 0.3377, 0.8607, 0.3824], ["O", 0.415, 0.6069, 0.4074], ["Ti", 0.2966, 0.706, 0.4014], ["Sr", 0.3951, 0.7539, 0.0865], ["O", 0.9852, 0.1714, 0.3413], ["O", 0.6482, 0.6211, 0.5602], ["Ti", 0.059, 0.5427, 0.3985], ["O", 0.4205, 0.1181, 0.658], ["O", 0.7397, 0.1801, 0.4802], ["O", 0.5459, 0.835, 0.2244], ["O", 0.2039, 0.5627, 0.3623], ["Sr", 0.754, 0.354, 0.8964], ["Ti", 0.627, 0.4884, 0.1408], ["O", 0.3223, 0.1261, 0.4475], ["O", 0.4464, 0.8454, 0.7145], ["O", 0.5184, 0.6018, 0.1631], ["Ti", 0.1917, 0.5072, 0.974], ["O", 0.1002, 0.8864, 0.1567], ["O", 0.1389, 0.0016, 0.668], ["Ti", 0.7902, 0.1326, 0.1015], ["Ti", 0.0066, 0.0561, 0.7363], ["O", 0.8393, 0.7748, 0.6571], ["O", 0.5764, 0.4879, 0.8286], ["O", 0.9799, 0.6884, 0.4137], ["O", 0.952, 0.0857, 0.1161], ["O", 0.7516, 0.7921, 0.3933]]}, "run_times": ["r²SCAN and HSE06 on the channel's crystal in our DFT code (8 atoms): 8 s on 16 vCPUs (Intel Xeon).", "melt, quench and vibrations of the glass with PET-MAD, 6 runs (103 atoms): 1,849 to 2,406 s each on 4 vCPUs (AMD EPYC).", "r²SCAN relaxation of the glass in our DFT code, 6 runs (103 atoms): 170 to 1,278 s each on 16 vCPUs (AMD EPYC, Intel Xeon).", "levels of the glass in our DFT code, once with HSE06 and twice with dielectric-dependent PBE0, 6 runs (103 atoms): 339 to 687 s each on 16 vCPUs (AMD EPYC, Intel Xeon).", "melt and quench of the insulator on the channel with PET-MAD, 10 runs (276 atoms): 1,218 to 10,679 s each on 16 vCPUs (AMD EPYC).", "r²SCAN relaxation of the stack in our DFT code, 10 runs (372 atoms): 248 to 856 s each on 16 vCPUs (AMD EPYC, Intel Xeon)."]}